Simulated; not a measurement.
{"formula": "SrBi4Fe5O15", "space_group": "P1", "property": "effective masses", "method": {"name": "r²SCAN+U without spin–orbit coupling or phonons, as the bare bands' conductivity masses, averaged over each edge's carriers at 300 K", "program": "The DFT code and BoltzTraP2 26.3.1"}, "notes": ["A carrier's mass is the harmonic mean over directions.", "The distance to the next band is the least at one k-point, among the states within 0.1 eV of the edge.", "A density-of-states mass is that of one band with both spins which would hold as many carriers.", "Spin–orbit coupling on its heavy atoms can change the masses markedly.", "The moments are held in their order, which a real crystal may have lost at 300 K. Another order, even of nearly the same energy, can halve or double a heavy mass.", "Values are capped at 50 mₑ. A heavier mass is only rough, and the interpolation's noise can make it far too light.", "The calculated cell is nearly 5 copies of a smaller one. That folds the bands, so the next band can be the same one, brought from another wavevector.", "These masses can depend strongly on the U, and with the same U two codes differed by a quarter in one of our tests. Real carriers in such a crystal may hop as small polarons, which are left out.", "The remaining notes are on the crystal's structure and ground state.", "In our tests on oxides, the gap in r²SCAN with a U missed measured ones by 0.5 eV on average, and was about as often too wide as too narrow.", "r²SCAN+U can choose the wrong magnetic order, or give one to a crystal that really has none."], "caution": "Some of these results are doubtful; see the notes after them.", "values": {"electron_mass_mₑ": 1.7, "electron_masses_by_direction_mₑ": {"at 5° from a": 0.75, "at 3° from b": 2.3, "normal to the ab plane": "over 50"}, "electron_density_of_states_mass_mₑ": 1.7, "effective_density_of_conduction_states_at_300_K_per_cm3": 5.6e+19, "distance_to_the_next_conduction_band_of_its_spin_eV": 2.47, "distance_to_the_conduction_bottom_of_the_other_spin_eV": 1.87, "hole_mass_mₑ": 3.5, "hole_masses_by_direction_mₑ": {"at 8° from a": 2.1, "at 10° from b": 4.0, "at 8° from the normal to the ab plane": 7.7}, "hole_density_of_states_mass_mₑ": 2.3, "effective_density_of_valence_states_at_300_K_per_cm3": 8.7e+19, "distance_to_the_next_valence_band_of_its_spin_eV": 0.0, "distance_to_the_valence_top_of_the_other_spin_eV": 0.06}, "structure": {"cell": {"a": 5.346, "b": 7.036, "c": 9.986, "alpha": 113.95, "beta": 102.93, "gamma": 91.6}, "sites": [["Sr", "1a", 0.0057, -0.0076, 0.0233], ["Bi", "1a", 0.2543, 0.798, 0.4465], ["Bi", "1a", 0.452, 0.5977, 0.8583], ["Bi", "1a", 0.6413, 0.3804, 0.2525], ["Bi", "1a", 0.8501, 0.1722, 0.646], ["Fe", "1a", 0.181, 0.287, 0.4118], ["Fe", "1a", 0.3929, 0.0927, 0.8195], ["Fe", "1a", 0.5696, 0.9025, 0.2094], ["Fe", "1a", 0.7805, 0.6878, 0.6175], ["Fe", "1a", 0.9852, 0.4941, 1.0217], ["O", "1a", 0.0187, 0.3988, 0.1704], ["O", "1a", 0.0593, 0.9148, 0.6669], ["O", "1a", 0.1462, 0.302, 0.87], ["O", "1a", 0.2263, 0.1839, 0.5588], ["O", "1a", 0.2712, 0.7133, 0.0786], ["O", "1a", 0.3691, 0.123, 0.2647], ["O", "1a", 0.4468, 0.5268, 0.4688], ["O", "1a", 0.4744, -0.0159, 0.9614], ["O", "1a", 0.5606, 0.9238, 0.6603], ["O", "1a", 0.6236, 0.8388, 0.3798], ["O", "1a", 0.657, 0.3255, 0.8697], ["O", "1a", 0.7485, 0.7151, 0.0731], ["O", "1a", 0.8219, 0.636, 0.7882], ["O", "1a", 0.8452, 0.1138, 0.2631], ["O", "1a", 0.9403, 0.5027, 0.4647]], "relaxed_in": "r²SCAN+U (U = 2.5 eV on Fe)", "starting_structure": "a calculated one from the Materials Project"}, "ground_state": {"method": "r²SCAN+U", "program": "dft", "energy_above_hull_meV_per_atom": 37, "magnetic_order": "ferrimagnetic"}, "notes_on_the_results": {"notes": ["Electrons: 0.75 mₑ at 5° from a, 2.27 at 3° from b and 130 normal to the ab plane, with a harmonic mean of 1.69. Their density-of-states mass, that of one band with both spins which would hold as many carriers as all their valleys do, is 1.70 mₑ. At the edge's own wavevector, the next band of its spin lies 2.60 eV higher. Among the states within 0.1 eV of the edge, that vertical distance falls to about 2.47 eV. The other spin's edge lies about 1.87 eV higher.", "The gap of these bands, 0.39 eV, is well under HSE06's, 1.07, but HSE06 can overstate the gaps of such compounds, so either may be the nearer.", "The real crystal may be a metal, without these band edges.", "The remaining notes are on the crystal's structure and ground state.", "The crystal's relaxation moved far from the starting structure."], "on_the_method": {"known_error": "We have no test on magnets or on bands as narrow as its holes', whose masses depend strongly on the functional and the U, and whose real carriers often hop as small polarons."}}, "run_times": {"this_property": ["r²SCAN+U single point with band energies, 5 runs (25 atoms, 144 k-points, spin-polarised): from 1.7 min (bands at 82 k-points) to 4.5 min (bands at 320 k-points) on 16 vCPUs (AMD EPYC), summing to 15 min.", "BoltzTraP2, band interpolation and Boltzmann transport (25 atoms, 11 bands, 588 irreducible k-points): 10 s on 4 vCPUs (AMD EPYC).", "Together these used 4.0 vCPU-hours."]}}